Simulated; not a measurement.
{"property": "segregation of a dopant, solute or vacancy to a planar fault", "host": "Zr", "host_structure": "hcp", "fault": "I2 stacking fault on (0 0 0 1)", "guest": "Ti on a site of Zr", "series": ["Guests on sites of Zr at the I2 stacking fault on (0 0 0 1) in hcp Zr"], "definition": "A segregation energy is that of the cell with the guest at a site, less that with it at the reference, 11.6 Å from the fault's middle. A negative one means that the fault binds the guest.", "method": "r²SCAN, with plane waves and PAW, in a fixed periodic cell of 120 sites, in which the faults lie 26 Å apart and the guest 11.2 Å from its images. The learned potential PET-MAD, which knows no charge, relaxed 12 starts, with the guest or its neighbours pushed off each site. r²SCAN relaxed every atom, from each ideal site, keeping each start's symmetry. The plane waves faded out smoothly about a cutoff of 360 eV, with Gaussian smearing of 0.2 eV, and energies are taken to zero width. It was relaxed on 3×3×1 k-points, and its energy is on 6×6×2. The DFT code's search for lower electronic states ran on each final structure, on the coarser mesh, and included magnetic ones. PBEsol and RPBE repeated the main sites as single points on r²SCAN's structures, at 330 and 330 eV. The structures were scaled by 0.986 for PBEsol and 1.007 for RPBE, which brings the pure host to that functional's own volume. There is no spin–orbit coupling, and no vibration or temperature. Neighbours are listed out to 3.89 Å, or to 1.22 times the nearest one's distance if that is more.", "known_errors": "No segregation energy has been checked directly. The changes that they imply in an intrinsic fault's energy missed their check against four measured alloys of Cu and Ag, with 5 to 10% of solute: all fell, as measured, but the median error was 75% (8 mJ/m²), and the three of Cu fell too far. Wider or longer cells, or denser k-meshes, moved the energies of ten substitutional solutes in nonmagnetic elemental metals by 0.005 eV (5%) on average, and at most by 0.02. Larger cells weren't tried in compounds. A search with three times the starts and no symmetry changed one of 13 cases drawn at random, none of them an interstitial, by over 0.01 eV. That was Ni in TiN, by 0.06, which can leave its site in several directions. A metal's expansion is an estimate, corrected by the finer mesh's stress and a guessed stiffness, and can differ by 0.05 Å from its relaxed structure's.", "segregation_energy_on_the_site_nearest_the_fault's_middle_eV": {"r2SCAN": -0.008, "PBEsol": 0.0, "RPBE": 0.0}, "agreement": "Every method is within 0.01 of zero.", "lowest_site_near_the_fault": {"height_ang": -3.88, "segregation_energy_eV": {"r2SCAN": -0.026, "PBEsol": -0.025, "RPBE": -0.022}}, "sites": [{"height_ang": -1.29, "segregation_energy_eV": {"r2SCAN": -0.008, "PBEsol": 0.0, "RPBE": 0.0}, "r2SCAN": {"without_the_guest": {"stacking": "cubic", "neighbours_ang": "6 Zr at 3.195, 6 Zr at 3.245"}, "neighbours_ang": "2 Zr at 3.131, 3 Zr at 3.140, 1 Zr at 3.145, 6 Zr at 3.192", "move_off_the_site_ang": 0.01, "segregation_on_the_coarser_mesh_eV": -0.018}}, {"height_ang": -3.88, "segregation_energy_eV": {"r2SCAN": -0.026, "PBEsol": -0.025, "RPBE": -0.022}, "r2SCAN": {"without_the_guest": {"stacking": "hexagonal", "neighbours_ang": "6 Zr at 3.195, 6 Zr at 3.245"}, "neighbours_ang": "3 Zr at 3.131, 3 Zr at 3.140, 6 Zr at 3.208", "move_off_the_site_ang": 0.01, "segregation_on_the_coarser_mesh_eV": -0.03}}, {"height_ang": -9.04, "segregation_energy_eV": {"r2SCAN": -0.001}, "r2SCAN": {"without_the_guest": {"stacking": "hexagonal", "neighbours_ang": "6 Zr at 3.185, 6 Zr at 3.245"}, "neighbours_ang": "3 Zr at 3.126, 3 Zr at 3.132, 6 Zr at 3.206", "move_off_the_site_ang": 0.0, "segregation_on_the_coarser_mesh_eV": -0.002}}, {"height_ang": -11.62, "role": "the reference", "stands_at_eV": 0.0, "r2SCAN": {"without_the_guest": {"stacking": "hexagonal", "neighbours_ang": "6 Zr at 3.187, 6 Zr at 3.245"}, "neighbours_ang": "6 Zr at 3.131, 6 Zr at 3.207", "move_off_the_site_ang": 0.0}}], "change_in_the_fault's_energy_for_each_percent_of_those_sites_mJ_per_m2": {"about": "It's an estimate for dilute guests spread at random, with no segregation. One part sums the energies on the 4 atomic planes of Zr nearest the fault, and is uncertain by about 0.4, from the reference alone. The other is from the clean fault's energies in the DFT code under biaxial strains of ±2%, as each per cent changes the lattice by −0.086%, taken as alike along all axes.", "r2SCAN": -1.9, "its_parts": {"from_the_sites": -1.2, "from_the_lattice": -0.7}}, "relaxation_volume_at_the_reference_from_the_cell's_pressure_r2SCAN_ang3": -6.1, "clean_fault_r2SCAN": {"energy_mJ_per_m2": 286, "expansion_along_the_normal_ang": 0.04, "volume_for_each_site_ang3": 23.54}, "perfect_crystal_r2SCAN": {"space_group": "P6_3/mmc (194)", "unstrained_cell_to_which_the_indices_refer": {"a_ang": 3.245, "b_ang": 3.245, "c_ang": 5.155, "alpha": 90.0, "beta": 90.0, "gamma": 120.0}, "bulk_modulus_at_fixed_shape_and_sites_GPa": 95}, "structures_r2SCAN": {"about": "The atoms are those nearest the guest, in Å from it, with z along the fault's normal.", "cell_ang": [[9.734, -5.62, 0.0], [0.0, 11.24, 0.0], [-1.622, -0.937, 25.819]], "at_a_height_of_-1.29_ang": ["Ti 0.000 0.000 0.000", "Zr 0.012 -1.836 2.536", "Zr -1.584 0.929 2.536", "Zr 1.579 -0.912 -2.556", "Zr 0.000 1.823 -2.556", "Zr -1.580 -0.912 -2.557", "Zr 1.610 0.929 2.537", "Zr 1.596 2.764 -0.016", "Zr 3.192 0.000 -0.016", "Zr -1.595 -2.765 -0.015", "Zr -3.192 0.001 -0.015", "Zr 1.596 -2.766 -0.016", "Zr -1.597 2.765 -0.016", "Zr -3.242 -1.872 2.582", "Zr 3.267 -1.872 2.583", "Zr 0.012 3.766 2.583", "Zr 3.263 1.884 -2.602", "Zr 0.000 -3.768 -2.602", "Zr -3.263 1.884 -2.602", "Zr 0.004 0.002 -5.179", "Zr -1.609 -0.929 5.156", "Zr 1.633 -0.929 5.156", "Zr 0.013 1.879 5.156", "Zr -1.613 -4.667 2.566", "Zr -4.848 0.936 2.566", "Zr 1.639 -4.667 2.566", "Zr -3.222 3.753 2.566", "Zr 3.244 -3.733 -2.593", "Zr 4.855 -0.943 -2.593", "Zr -1.611 4.676 -2.593"], "at_the_reference": ["Ti 0.000 0.000 0.000", "Zr -1.588 -0.917 -2.538", "Zr 1.586 -0.918 2.539", "Zr 1.587 -0.917 -2.538", "Zr -0.002 1.833 2.539", "Zr 0.000 1.833 -2.538", "Zr -1.590 -0.918 2.539", "Zr -1.592 -2.783 0.000", "Zr -3.206 0.013 0.000", "Zr 1.615 2.771 -0.001", "Zr 3.207 0.013 -0.001", "Zr 1.593 -2.784 0.000", "Zr -1.614 2.771 0.000", "Zr 3.256 1.880 2.578", "Zr 3.257 1.881 -2.577", "Zr -0.001 -3.762 -2.577", "Zr -3.258 1.880 -2.577", "Zr -0.002 -3.762 2.578", "Zr -3.259 1.879 2.578", "Zr -0.002 -0.001 5.142", "Zr 0.002 0.001 -5.147", "Zr 4.854 -0.935 -2.567", "Zr 1.617 4.671 -2.567", "Zr 3.235 -3.738 2.570", "Zr 3.236 -3.737 -2.568", "Zr -1.620 4.670 2.570", "Zr -1.618 4.671 -2.568", "Zr -4.856 -0.936 2.569", "Zr -3.239 -3.738 2.569", "Zr 0.000 5.615 0.000"]}, "run_times": ["r²SCAN relaxation of the perfect crystal, in the DFT code (2 atoms): 15 s on 8 vCPUs (AMD EPYC).", "r²SCAN relaxation of a fault, with single points of it and of the perfect crystal, in the DFT code (10 atoms): 122 s on 16 vCPUs (AMD EPYC).", "a search of a guest's sites and forms on the learned potential PET-MAD (120 atoms): 25 s on 16 vCPUs (AMD EPYC).", "r²SCAN runs of the wide cell without a guest, in the DFT code, 2 runs (120 atoms): 118 to 317 s each on 16 vCPUs (AMD EPYC 9755, Intel Xeon).", "r²SCAN relaxation and single point of a guest at one site, in the DFT code, 4 runs (120 atoms): 1,500 to 2,967 s each on 16 vCPUs (AMD EPYC, AMD EPYC 9755, Intel Xeon).", "PBEsol search for the perfect crystal's volume, in the DFT code (2 atoms): 27 s on 8 vCPUs (Intel Xeon).", "PBEsol single points on r²SCAN's structures, in the DFT code, 3 runs (120 atoms): 573 to 843 s each on 16 vCPUs (AMD EPYC 9755, Intel Xeon 6975P-C, Intel Xeon Platinum 8488C).", "RPBE search for the perfect crystal's volume, in the DFT code (2 atoms): 25 s on 8 vCPUs (Intel Xeon).", "RPBE single points on r²SCAN's structures, in the DFT code, 3 runs (120 atoms): 623 to 757 s each on 16 vCPUs (AMD EPYC 9755, Intel Xeon 6975P-C)."]}